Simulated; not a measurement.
{"material": "amorphous Dy₂Sr₂O₅ on GaN", "family": "amorphous insulators on GaN and silicon carbide", "design": {"channel": "GaN", "host": "Dy", "guest": "Sr", "share": 0.5, "nitrogen": 0}, "what": "one cell of amorphous Dy₂Sr₂O₅", "formula": "Dy22Sr22O55", "method": "Quenched from the melt with the learned potential PET-MAD, which also gave the vibrations, and relaxed with its cell in r²SCAN (our DFT code). The gap with vibrations is from one snapshot, so its difference from the gap at rest is noisy. A gap is at Γ. It passes over one filled level for every 20 anions, and up to as many empty ones that are spread over fewer than ten atoms. The optical permittivity is from r²SCAN in VASP.", "check_against_measurements": {"summary": "Barriers for holes were compared with 18 photoemission values from three groups, mostly of simple oxides on GaN. A change of insulator within one group's values was 0.63 eV off, against 1.03 eV for predicting no change, but among the metal oxides alone it was hardly better than predicting no change. Barriers for electrons failed the same check (1.6 eV off, no better than no change), and oxynitrides, the interface's own dipole and the other properties are unchecked.", "properties": {"barrier for holes": {"bar": "missed, with an error in a change of 0.63 eV, where 0.5 was allowed and predicting no change gives 1.03", "least_change_taken_as_resolved": "0.65 eV"}}, "failed": {"barrier for electrons": "an error in a change of 1.63 eV, against a bar of 0.50 and 1.60 for predicting no change"}}, "known_limit": "Against 12 measured cases on GaN and SiC, ten of this method's conduction edges were within about 0.8 eV, as often high as low. MgO's was about 3 eV too low, and that of an oxide of Al and Ti 1.5 eV too high. So a change in the barrier for electrons between insulators was no better than predicting none. Where our DFT code holds a lanthanide's 4f shell in the core, it uses pslibrary's PAW files with an added f projector. That projector was set by agreement with VASP, so a repeat in VASP isn't wholly independent.", "caveats": ["The learned potential treated Dy as Y. DFT has Dy with its 4f shell in the core, so the edges leave out any 4f levels.", "By our own rule, a cell is partly crystallised if its cations' strongest Bragg peak is over half a perfect crystal's. Glassy ones have 0.15 to 0.4 of it, and some lie between.", "The hybrid's gaps of these glasses can miss those of real films by about 2 eV either way. Silica's is 9.9 eV against a measured 8.9 (Afanas'ev and Stesmans, 2000), and MgO's barriers on GaN are 2.3 eV for holes and 0.1 for electrons, against a measured 1.2 and 2.8 (Supardan and colleagues, 2019)."], "quench_ps": 13.8, "partly_crystallised": false, "density_g_cm3": 5.952, "optical_permittivity_zz": 3.451, "gap_ev": {"r2scan": 3.032, "hse06": 3.984, "dielectric_dependent_pbe0": 5.047, "dielectric_dependent_pbe0_with_vibrations": 4.909}, "cations": {"Dy": {"anions_around": 5.455, "median_bond_angstrom": 2.245}, "Sr": {"anions_around": 5.318, "median_bond_angstrom": 2.513}}, "largest_force_left_ev_angstrom": 0.017, "structure_from_learned_potential": {"lattice_angstrom": [[12.151, 0.0, 0.0], [0.0, 12.151, 0.0], [0.0, 0.0, 12.151]], "sites_fractional": [["O", 0.97, 0.1094, 0.4075], ["Sr", 0.1806, 0.7425, 0.5969], ["O", 0.2041, 0.5394, 0.6296], ["O", 0.3327, 0.3058, 0.1072], ["Dy", 0.8975, 0.7654, 0.5775], ["Sr", 0.419, 0.884, 0.4443], ["O", 0.1458, 0.2086, 0.6175], ["Dy", 0.2342, 0.664, 0.2974], ["O", 0.6081, 0.537, 0.5741], ["O", 0.9479, 0.8559, 0.943], ["Dy", 0.8848, 0.9622, 0.7956], ["O", 0.973, 0.6143, 0.6658], ["Sr", 0.829, 0.2429, 0.6523], ["O", 0.9875, 0.865, 0.4591], ["O", 0.5617, 0.7848, 0.3237], ["Dy", 0.4165, 0.7307, 0.9349], ["Dy", 0.6236, 0.9363, 0.248], ["Dy", 0.0899, 0.2206, 0.797], ["O", 0.6948, 0.8804, 0.0865], ["Dy", 0.0661, 0.2525, 0.4599], ["O", 0.8365, 0.6126, 0.4866], ["O", 0.5281, 0.875, 0.8533], ["Sr", 0.0896, 0.955, 0.2988], ["Dy", 0.5921, 0.9934, 0.9694], ["O", 0.0914, 0.2537, 0.276], ["O", 0.9802, 0.1067, 0.1026], ["O", 0.6777, 0.5581, 0.3085], ["O", 0.0395, 0.05, 0.7868], ["O", 0.3666, 0.5412, 0.9503], ["Sr", 0.9771, 0.4484, 0.9412], ["Sr", 0.0168, 0.702, 0.0668], ["O", 0.6745, 0.2743, 0.5294], ["Dy", 0.5455, 0.1851, 0.4485], ["O", 0.1061, 0.604, 0.8988], ["O", 0.1826, 0.3895, 0.4604], ["O", 0.6337, 0.5917, 0.0581], ["Sr", 0.648, 0.883, 0.6692], ["O", 0.5357, 0.1607, 0.9301], ["O", 0.9419, 0.3641, 0.5231], ["Sr", 0.3363, 0.3475, 0.3294], ["Dy", 0.9074, 0.1829, 0.2467], ["Dy", 0.4768, 0.6299, 0.6783], ["Dy", 0.5601, 0.376, 0.6345], ["O", 0.8507, 0.3524, 0.2568], ["O", 0.6732, 0.3501, 0.0531], ["O", 0.2714, 0.9156, 0.5843], ["Sr", 0.5161, 0.6304, 0.2079], ["O", 0.2722, 0.8401, 0.3023], ["Dy", 0.2459, 0.5415, 0.8072], ["Sr", 0.7705, 0.5577, 0.7162], ["O", 0.5806, 0.6411, 0.8166], ["O", 0.4212, 0.2797, 0.5448], ["O", 0.7443, 0.8231, 0.5004], ["Sr", 0.7175, 0.7292, 0.9446], ["O", 0.8044, 0.0387, 0.6511], ["O", 0.5167, 0.764, 0.5699], ["O", 0.1137, 0.3855, 0.072], ["Sr", 0.81, 0.0017, 0.4513], ["Dy", 0.1611, 0.2076, 0.1115], ["O", 0.3437, 0.5264, 0.2547], ["O", 0.7806, 0.0436, 0.2432], ["O", 0.5138, 0.2737, 0.31], ["Dy", 0.0463, 0.5157, 0.5371], ["O", 0.8591, 0.5995, 0.8917], ["O", 0.8077, 0.7912, 0.7437], ["Sr", 0.3473, 0.9175, 0.765], ["O", 0.7685, 0.0313, 0.9238], ["Dy", 0.9815, 0.7092, 0.8177], ["Sr", 0.1212, 0.9806, 0.9654], ["O", 0.2151, 0.3601, 0.7942], ["Sr", 0.566, 0.4718, 0.9231], ["O", 0.3303, 0.709, 0.7648], ["O", 0.4996, 0.0074, 0.1376], ["Sr", 0.3572, 0.2615, 0.9058], ["Sr", 0.7384, 0.2369, 0.9097], ["O", 0.2083, 0.0317, 0.1492], ["Dy", 0.7464, 0.4845, 0.1562], ["O", 0.3955, 0.7424, 0.1066], ["Sr", 0.0886, 0.0005, 0.5952], ["O", 0.1521, 0.6062, 0.1619], ["O", 0.033, 0.8354, 0.6958], ["O", 0.9285, 0.292, 0.8249], ["O", 0.9659, 0.8497, 0.1885], ["O", 0.9026, 0.5728, 0.1573], ["Dy", 0.2662, 0.4845, 0.089], ["Dy", 0.2722, 0.3591, 0.6174], ["Sr", 0.912, 0.7073, 0.32], ["Dy", 0.6496, 0.6812, 0.4508], ["O", 0.6814, 0.3708, 0.7642], ["Dy", 0.8612, 0.9591, 0.0871], ["Sr", 0.0331, 0.4501, 0.2434], ["O", 0.4161, 0.4541, 0.7151], ["O", 0.2995, 0.8818, 0.955], ["O", 0.5737, 0.0143, 0.4133], ["Sr", 0.5284, 0.2256, 0.1282], ["Dy", 0.3404, 0.9116, 0.1368], ["O", 0.1946, 0.1638, 0.934], ["Sr", 0.7676, 0.4254, 0.4276], ["O", 0.091, 0.6278, 0.4037]]}, "structure_after_r2scan": {"lattice_angstrom": [[11.82, -0.015, 0.193], [-0.015, 12.126, -0.11], [0.193, -0.11, 12.428]], "sites_fractional": [["O", 0.9617, 0.116, 0.4043], ["Sr", 0.2009, 0.7374, 0.5985], ["O", 0.2073, 0.5348, 0.6347], ["O", 0.3301, 0.3144, 0.1041], ["Dy", 0.9027, 0.7642, 0.573], ["Sr", 0.4236, 0.887, 0.4498], ["O", 0.1337, 0.2097, 0.6165], ["Dy", 0.2443, 0.6789, 0.287], ["O", 0.6161, 0.5317, 0.5729], ["O", 0.9475, 0.853, 0.9391], ["Dy", 0.888, 0.9589, 0.7962], ["O", 0.9693, 0.611, 0.66], ["Sr", 0.8336, 0.2423, 0.6482], ["O", 0.9822, 0.8719, 0.452], ["O", 0.5681, 0.7878, 0.3272], ["Dy", 0.4058, 0.7283, 0.9427], ["Dy", 0.6237, 0.9397, 0.2482], ["Dy", 0.0902, 0.2157, 0.7974], ["O", 0.694, 0.8788, 0.0885], ["Dy", 0.0648, 0.2545, 0.4581], ["O", 0.848, 0.6198, 0.4654], ["O", 0.528, 0.8646, 0.8667], ["Sr", 0.0863, 0.9687, 0.297], ["Dy", 0.5912, 0.9888, 0.9756], ["O", 0.0914, 0.2604, 0.2756], ["O", 0.9786, 0.1134, 0.1028], ["O", 0.6653, 0.5537, 0.3084], ["O", 0.0506, 0.0415, 0.789], ["O", 0.3646, 0.5383, 0.9482], ["Sr", 0.9676, 0.448, 0.9448], ["Sr", 0.0141, 0.7005, 0.0593], ["O", 0.6795, 0.2714, 0.5232], ["Dy", 0.5438, 0.1868, 0.4463], ["O", 0.104, 0.6028, 0.8987], ["O", 0.1896, 0.3871, 0.4645], ["O", 0.6284, 0.5936, 0.0565], ["Sr", 0.6472, 0.8762, 0.6777], ["O", 0.5325, 0.153, 0.9338], ["O", 0.9423, 0.3715, 0.5155], ["Sr", 0.3248, 0.352, 0.3168], ["Dy", 0.902, 0.1845, 0.2494], ["Dy", 0.481, 0.6247, 0.6815], ["Dy", 0.564, 0.3708, 0.6356], ["O", 0.8386, 0.352, 0.254], ["O", 0.6707, 0.3496, 0.0475], ["O", 0.2826, 0.9184, 0.5964], ["Sr", 0.517, 0.6407, 0.2074], ["O", 0.2738, 0.8599, 0.3051], ["Dy", 0.2468, 0.5353, 0.8075], ["Sr", 0.7733, 0.5522, 0.7156], ["O", 0.5919, 0.6344, 0.8093], ["O", 0.426, 0.2654, 0.5626], ["O", 0.7411, 0.8215, 0.515], ["Sr", 0.7172, 0.7293, 0.9419], ["O", 0.8077, 0.0373, 0.6576], ["O", 0.5112, 0.7544, 0.5673], ["O", 0.1088, 0.3911, 0.0717], ["Sr", 0.8038, 0.9999, 0.4574], ["Dy", 0.1579, 0.214, 0.1081], ["O", 0.3422, 0.5306, 0.2482], ["O", 0.7815, 0.0415, 0.2419], ["O", 0.5006, 0.2664, 0.3096], ["Dy", 0.0569, 0.5191, 0.532], ["O", 0.8571, 0.5979, 0.8838], ["O", 0.8126, 0.7916, 0.7435], ["Sr", 0.3448, 0.9158, 0.776], ["O", 0.7704, 0.0275, 0.9274], ["Dy", 0.9834, 0.7071, 0.8103], ["Sr", 0.1194, 0.9837, 0.9712], ["O", 0.2159, 0.3545, 0.7926], ["Sr", 0.5696, 0.4724, 0.9214], ["O", 0.3325, 0.7063, 0.7738], ["O", 0.4986, 0.0069, 0.1407], ["Sr", 0.3591, 0.2662, 0.9057], ["Sr", 0.7369, 0.2306, 0.9055], ["O", 0.2087, 0.0407, 0.1471], ["Dy", 0.7373, 0.4815, 0.1571], ["O", 0.366, 0.7327, 0.1167], ["Sr", 0.0953, 0.9977, 0.5961], ["O", 0.1366, 0.613, 0.1753], ["O", 0.0402, 0.8302, 0.6869], ["O", 0.9267, 0.2878, 0.8246], ["O", 0.9746, 0.8563, 0.1798], ["O", 0.8964, 0.5646, 0.1408], ["Dy", 0.2627, 0.4929, 0.0901], ["Dy", 0.2717, 0.3539, 0.6189], ["Sr", 0.942, 0.7145, 0.317], ["Dy", 0.6509, 0.6812, 0.45], ["O", 0.683, 0.3616, 0.7613], ["Dy", 0.8618, 0.9604, 0.0851], ["Sr", 0.0216, 0.4511, 0.2382], ["O", 0.4172, 0.453, 0.7153], ["O", 0.2962, 0.8784, 0.9632], ["O", 0.5787, 0.0161, 0.414], ["Sr", 0.5235, 0.2256, 0.1274], ["Dy", 0.3359, 0.9157, 0.1409], ["O", 0.1936, 0.1665, 0.9348], ["Sr", 0.7649, 0.4299, 0.426], ["O", 0.1166, 0.6452, 0.4185]]}, "run_times": ["r²SCAN and HSE06 on the channel's crystal in our DFT code (4 atoms): 11 s on 16 vCPUs (Intel Xeon).", "melt, quench and vibrations of the glass with PET-MAD, 6 runs (99 atoms): 1,717 to 1,892 s each on 4 vCPUs (AMD EPYC).", "r²SCAN relaxation of the glass in our DFT code, 6 runs (99 atoms): 137 to 1,111 s each on 16 vCPUs (AMD EPYC, Intel Xeon).", "levels of the glass in our DFT code, once with HSE06 and twice with dielectric-dependent PBE0, 6 runs (99 atoms): 268 to 713 s each on 16 vCPUs (AMD EPYC, Intel Xeon).", "melt and quench of the insulator on the channel with PET-MAD, 10 runs (276 atoms): 581 to 1,395 s each on 16 vCPUs (AMD EPYC, Intel Xeon).", "r²SCAN relaxation of the stack in our DFT code, 10 runs (366 atoms): 501 to 1,278 s each on 16 vCPUs (AMD EPYC, Intel Xeon)."]}